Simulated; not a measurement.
{"material": "amorphous SiO₂/largely crystalline HfO₂ with an oxide layer of 75% Sr and 25% Mg", "family": "dipole layers between amorphous silica and largely crystalline hafnia", "design": {"dopant": "Mg", "codopant": "Sr", "share": 75}, "added_cations_1e14_per_cm2": {"Mg": 1.81, "Sr": 5.44}, "method": "Learned potentials made this structure. NEP89 quenched the two films, and PET-MAD relaxed them, and then, with every mass set to 25 u, melted the middle of the stack at 5000 K, held it at 3200 K for 4.5 ps, cooled it to 1400 K in 9 ps and then to 100 K, and relaxed it. r²SCAN at 500 eV (PAW, Γ point, dipole correction) then relaxed it for up to 12 steps, towards 0.12 eV/Å. Atoms tagged 0 stayed where the potentials put them, and those tagged 2 moved as one body. The undoped stacks' and crystalline oxides' values were calculated beforehand in the DFT code, with the same PAW files. A threshold shift is the vacuum step of a blank, which is the same stack with a layer of HfO₂, less this stack's.", "check_against_measurements": "This method missed its check: for six elements, differences between mean shifts were 0.32 V off, where 0.25 was allowed and predicting no change gives 0.44. That supports a large change's direction, and not its size. The other quantities are unchecked. Measured with Sr alone, in other stacks: the most negative of five caps of unknown dose (Kirsch et al., Applied Physics Letters, 2008), whose shifts were 0.25 to 0.6 V in size (Sivasubramani et al., VLSI Symposium 2007).", "limits": "There is no silicon channel, gate metal or fixed charge, and the layer was put at the interface by hand. The potentials have no explicit long-range electrostatics. PET-MAD's energies favour large dipoles more than r²SCAN's do, so it probably exaggerates differences between layers. The slab's free faces can set its gap. The melt's height is fixed by an assumed volume for each oxide, which the added thickness mostly repeats.", "note": "This is one small glass. Its step scatters from glass to glass by 0.6 to 1.2 V, depending on the layer, so only the mean of many is a prediction. A state's shares are as the DFT code divides it among the atoms, and another division would give other shares.", "zero_of_the_shifts": "The blank only adds HfO₂ to HfO₂, which should shift nothing, yet its vacuum step lies 0.26 ± 0.05 V from that of the stack with no layer, for an unknown cause. So the zero of these shifts is unsure by about that much, and those from the blank were mostly more negative than the measured ones.", "threshold_shift_of_all_cells_V": {"mean": -1.016, "standard_error": 0.078, "cells": 127, "mean_from_the_stack_with_no_layer": -0.744}, "r2SCAN": {"vacuum_step_hafnia_less_silica_eV": -0.286, "slab_gap_eV": 3.747, "highest_filled_state_shares": {"O": 0.94, "Si": 0.0, "Hf": 0.06, "Sr": 0.0, "Mg": 0.0}, "lowest_empty_state_shares": {"O": 0.52, "Si": 0.0, "Hf": 0.44, "Sr": 0.03, "Mg": 0.0}, "threshold_shift_V": -1.388, "largest_force_left_eV_per_angstrom": 0.087, "dopants": {"Mg": {"effective_coordination_number": 3.99, "oxygen_bond_angstrom": 1.959, "share_of_its_oxygens_on_Si": 0.5, "share_of_its_oxygens_on_Hf": 0.5}, "Sr": {"effective_coordination_number": 5.59, "oxygen_bond_angstrom": 2.534, "share_of_its_oxygens_on_Si": 0.31, "share_of_its_oxygens_on_Hf": 0.72}}, "Si_O_Si_bridges": 44, "oxygens_on_one_Si": 8, "O_O_bonds": 0}, "structure_from_the_learned_potentials": {"cell_angstrom": [10.5, 10.5, 29.0], "elements": "O O O Si O O O Si Si Si O O O O Si O O O O O O O O O O Si Si O O O Si Si O Si O O Si O O O Si Si Si O Si O O Si O O O O O O O O Si O Si O O Si Si O Si O Si Si O Si O O O Hf O O Hf O O Hf O O O Hf O O Hf Hf Hf O O Hf Hf O O O Hf Hf O O O O O O O Hf O Hf Hf Hf O O O O O O O Hf O O Hf O O Hf O Hf O O O Hf Hf O Hf O O O O O O O O Hf Hf O Sr O O O Mg O O Sr Sr O Sr O Mg O Sr Sr", "tags": "1001110110101101100000101001101011100010000010100111001000101100001101112212211111121222211122112122221221111212122211112211211111112121122221211111111111111111", "positions_angstrom": [[7.138, 5.658, 12.148], [8.244, 7.063, 5.239], [1.873, 1.411, 7.058], [1.265, 1.962, 12.103], [3.282, 5.62, 12.687], [2.352, 6.351, 10.272], [1.326, 9.439, 7.327], [6.478, 6.386, 10.877], [9.829, 2.597, 9.687], [7.905, 9.722, 8.534], [5.077, 2.211, 13.072], [9.821, 8.393, 6.517], [4.978, 5.768, 10.62], [2.434, 0.902, 11.671], [4.308, 3.884, 6.447], [8.967, 9.845, 11.788], [3.548, 8.856, 12.062], [9.495, 9.501, 8.864], [7.973, 9.884, 5.324], [5.726, 4.216, 5.724], [7.394, 2.097, 5.591], [3.8, 10.243, 7.552], [5.741, 6.123, 16.065], [7.485, 3.846, 7.641], [7.389, 5.96, 9.498], [7.238, 3.66, 6.028], [0.405, 1.994, 6.807], [0.528, 2.501, 10.738], [7.125, 1.217, 12.057], [1.698, 5.361, 7.794], [5.197, 9.204, 12.089], [2.68, 9.256, 8.175], [3.25, 3.965, 10.474], [2.424, 9.824, 11.314], [8.726, 1.58, 10.21], [7.784, 0.582, 7.654], [1.443, 4.853, 6.264], [3.001, 4.612, 5.753], [1.65, 3.248, 12.89], [8.394, 4.509, 5.249], [8.338, 4.94, 8.498], [3.43, 1.327, 7.448], [1.965, 6.646, 8.733], [0.536, 7.417, 8.79], [8.05, 0.392, 11.027], [4.382, 4.26, 8.051], [9.277, 4.146, 9.601], [0.031, 8.687, 7.92], [7.431, 8.528, 7.496], [2.443, 9.649, 9.722], [5.03, 0.135, 11.244], [5.709, 9.554, 13.587], [0.649, 3.451, 6.171], [0.347, 5.81, 5.46], [7.208, 9.997, 9.939], [4.195, 2.248, 6.36], [9.213, 5.822, 5.775], [9.158, 5.789, 7.402], [5.573, 1.63, 11.657], [9.852, 1.128, 5.927], [3.47, 4.463, 15.489], [10.033, 8.89, 12.49], [8.248, 0.815, 6.1], [3.086, 7.684, 8.115], [8.273, 8.459, 6.08], [10.147, 2.132, 8.203], [3.443, 5.466, 11.086], [4.318, 3.31, 9.449], [3.798, 1.894, 8.92], [0.447, 0.25, 14.462], [9.872, 7.332, 12.468], [6.043, 7.971, 11.341], [9.204, 0.974, 21.485], [5.28, 9.811, 22.186], [9.27, 4.057, 16.847], [4.006, 2.668, 23.384], [5.48, 6.131, 21.873], [0.705, 9.42, 19.691], [9.482, 7.897, 20.949], [2.138, 4.326, 19.436], [8.598, 6.402, 15.806], [9.816, 5.501, 20.007], [1.773, 6.368, 19.931], [2.9, 7.694, 23.13], [7.507, 3.562, 15.0], [1.112, 4.344, 21.69], [5.374, 2.598, 21.843], [7.834, 0.931, 23.022], [0.442, 6.34, 21.673], [5.495, 9.54, 20.137], [2.775, 2.578, 18.269], [3.514, 9.819, 16.2], [2.66, 4.347, 22.993], [3.461, 9.649, 23.578], [8.889, 3.54, 21.124], [7.272, 6.884, 20.856], [0.041, 2.542, 21.95], [9.54, 3.686, 19.035], [6.079, 8.08, 22.675], [6.928, 5.919, 23.371], [3.866, 4.251, 21.348], [6.394, 4.317, 21.466], [4.264, 1.25, 15.861], [8.794, 9.452, 22.984], [1.205, 8.289, 22.22], [8.567, 2.062, 16.165], [5.346, 2.554, 19.751], [3.736, 6.354, 16.548], [7.366, 4.964, 16.434], [8.055, 7.553, 22.545], [7.612, 5.044, 18.587], [9.202, 2.601, 23.503], [2.246, 9.676, 17.643], [1.529, 2.677, 23.555], [1.63, 6.103, 23.434], [1.184, 0.685, 22.015], [7.229, 7.937, 18.183], [8.581, 6.914, 19.304], [5.19, 9.478, 17.331], [5.231, 6.194, 19.787], [10.291, 9.781, 21.422], [3.933, 7.721, 21.472], [3.577, 7.495, 18.182], [3.982, 3.014, 16.816], [6.217, 10.488, 23.761], [5.701, 4.38, 19.167], [7.233, 0.69, 15.8], [0.659, 2.711, 19.869], [5.899, 3.487, 17.264], [5.365, 8.079, 18.937], [1.508, 7.912, 18.516], [10.127, 9.345, 14.092], [7.966, 4.245, 22.869], [10.126, 7.316, 17.96], [6.497, 0.87, 21.457], [0.804, 4.596, 18.03], [0.621, 5.473, 14.593], [6.727, 2.684, 23.351], [9.358, 5.977, 22.881], [3.883, 0.872, 21.507], [4.085, 5.959, 23.392], [10.461, 5.777, 16.444], [2.759, 1.068, 23.154], [1.94, 10.22, 14.806], [6.601, 0.732, 18.786], [10.209, 1.125, 15.6], [1.049, 9.172, 11.892], [8.566, 2.034, 18.187], [5.786, 0.929, 14.457], [0.264, 1.106, 13.072], [5.538, 2.769, 10.454], [9.447, 5.116, 12.735], [1.901, 7.697, 13.821], [3.83, 4.799, 18.173], [2.377, 0.677, 19.57], [3.789, 7.992, 15.347], [2.209, 4.539, 14.011], [1.718, 6.843, 16.6], [6.988, 8.509, 15.703], [5.523, 4.534, 13.554]]}, "structure_after_r2SCAN": {"cell_angstrom": [10.5, 10.5, 29.0], "elements": "O O O Si O O O Si Si Si O O O O Si O O O O O O O O O O Si Si O O O Si Si O Si O O Si O O O Si Si Si O Si O O Si O O O O O O O O Si O Si O O Si Si O Si O Si Si O Si O O O Hf O O Hf O O Hf O O O Hf O O Hf Hf Hf O O Hf Hf O O O Hf Hf O O O O O O O Hf O Hf Hf Hf O O O O O O O Hf O O Hf O O Hf O Hf O O O Hf Hf O Hf O O O O O O O O Hf Hf O Sr O O O Mg O O Sr Sr O Sr O Mg O Sr Sr", "tags": "1001110110101101100000101001101011100010000010100111001000101100001101112212211111121222211122112122221221111212122211112211211111112121122221211111111111111111", "positions_angstrom": [[7.131, 5.72, 12.071], [8.244, 7.063, 5.239], [1.873, 1.411, 7.058], [1.299, 1.909, 12.036], [3.373, 5.615, 12.604], [2.359, 6.328, 10.257], [1.326, 9.439, 7.327], [6.49, 6.422, 10.789], [9.859, 2.606, 9.69], [7.905, 9.722, 8.534], [5.085, 2.223, 12.968], [9.821, 8.393, 6.517], [5.004, 5.785, 10.492], [2.469, 0.864, 11.606], [4.308, 3.884, 6.447], [8.931, 9.783, 11.808], [3.575, 8.836, 11.967], [9.495, 9.501, 8.864], [7.973, 9.884, 5.324], [5.726, 4.216, 5.724], [7.394, 2.097, 5.591], [3.8, 10.243, 7.552], [5.955, 6.047, 15.727], [7.485, 3.846, 7.641], [7.405, 5.987, 9.433], [7.238, 3.66, 6.028], [0.405, 1.994, 6.807], [0.603, 2.536, 10.688], [7.129, 1.199, 12.05], [1.698, 5.361, 7.794], [5.209, 9.209, 11.981], [2.68, 9.256, 8.175], [3.301, 3.946, 10.465], [2.422, 9.793, 11.277], [8.806, 1.568, 10.272], [7.784, 0.582, 7.654], [1.443, 4.853, 6.264], [3.001, 4.612, 5.753], [1.742, 3.102, 12.911], [8.394, 4.509, 5.249], [8.338, 4.94, 8.498], [3.43, 1.327, 7.448], [1.965, 6.646, 8.733], [0.536, 7.417, 8.79], [8.084, 0.377, 11.039], [4.382, 4.26, 8.051], [9.267, 4.134, 9.592], [0.031, 8.687, 7.92], [7.431, 8.528, 7.496], [2.414, 9.657, 9.691], [5.046, 0.143, 11.143], [5.742, 9.556, 13.469], [0.649, 3.451, 6.171], [0.347, 5.81, 5.46], [7.224, 10.028, 9.932], [4.195, 2.248, 6.36], [9.213, 5.822, 5.775], [9.158, 5.789, 7.402], [5.59, 1.626, 11.574], [9.852, 1.128, 5.927], [3.669, 4.383, 15.246], [10.049, 8.83, 12.44], [8.248, 0.815, 6.1], [3.086, 7.684, 8.115], [8.273, 8.459, 6.08], [10.147, 2.132, 8.203], [3.499, 5.463, 11.014], [4.354, 3.301, 9.426], [3.798, 1.894, 8.92], [0.598, 0.17, 14.319], [9.853, 7.284, 12.389], [6.046, 7.999, 11.206], [9.434, 0.893, 21.137], [5.511, 9.73, 21.838], [9.486, 3.988, 16.551], [4.237, 2.587, 23.036], [5.71, 6.05, 21.525], [0.921, 9.345, 19.335], [9.713, 7.821, 20.604], [2.374, 4.247, 19.135], [8.812, 6.309, 15.452], [10.05, 5.418, 19.662], [1.997, 6.298, 19.595], [3.13, 7.613, 22.782], [7.777, 3.539, 14.654], [1.342, 4.263, 21.342], [5.604, 2.517, 21.495], [8.064, 0.85, 22.674], [0.673, 6.259, 21.325], [5.715, 9.461, 19.768], [2.97, 2.512, 17.974], [3.779, 9.711, 15.83], [2.89, 4.266, 22.645], [3.691, 9.568, 23.23], [9.11, 3.457, 20.775], [7.505, 6.801, 20.513], [0.272, 2.461, 21.602], [9.773, 3.595, 18.732], [6.31, 7.999, 22.327], [7.159, 5.838, 23.023], [4.096, 4.17, 21.0], [6.625, 4.236, 21.118], [4.502, 1.165, 15.64], [9.024, 9.371, 22.636], [1.436, 8.208, 21.872], [8.809, 2.024, 15.895], [5.568, 2.466, 19.392], [3.96, 6.273, 16.262], [7.579, 4.902, 16.131], [8.285, 7.472, 22.197], [7.839, 4.991, 18.256], [9.433, 2.52, 23.155], [2.545, 9.58, 17.301], [1.759, 2.596, 23.208], [1.861, 6.022, 23.086], [1.414, 0.604, 21.667], [7.499, 7.867, 17.842], [8.814, 6.839, 18.986], [5.46, 9.332, 16.936], [5.491, 6.121, 19.436], [10.522, 9.7, 21.074], [4.164, 7.64, 21.124], [3.82, 7.407, 17.886], [4.19, 2.933, 16.547], [6.448, 10.407, 23.413], [5.939, 4.303, 18.844], [7.486, 0.651, 15.525], [0.88, 2.62, 19.545], [6.132, 3.43, 16.911], [5.624, 7.996, 18.581], [1.758, 7.843, 18.189], [10.202, 9.283, 14.041], [8.196, 4.164, 22.521], [10.354, 7.262, 17.635], [6.727, 0.789, 21.109], [1.038, 4.506, 17.719], [0.775, 5.449, 14.356], [6.958, 2.603, 23.004], [9.589, 5.896, 22.533], [4.114, 0.791, 21.16], [4.315, 5.878, 23.044], [10.669, 5.715, 16.213], [2.99, 0.986, 22.806], [2.111, 10.138, 14.513], [6.788, 0.651, 18.4], [10.486, 1.062, 15.51], [1.047, 9.119, 11.807], [8.758, 1.97, 17.889], [6.008, 0.935, 14.248], [0.267, 1.015, 12.938], [5.614, 2.767, 10.372], [9.351, 5.097, 12.867], [1.961, 7.591, 13.663], [4.066, 4.708, 17.879], [2.594, 0.593, 19.217], [3.943, 7.859, 15.015], [2.336, 4.484, 13.861], [1.945, 6.752, 16.317], [7.327, 8.477, 15.392], [5.588, 4.531, 13.43]]}, "run_times": ["melt and quench of 2 cells with the learned potential PET-MAD, 64 runs (160 atoms): 2,063 to 6,401 s each on 4 vCPUs (AMD EPYC, Intel Xeon).", "r²SCAN relaxation, 127 runs (160 atoms): 87 to 799 s each on 16 vCPUs (AMD EPYC, Intel Xeon).", "HSE06 single point, 4 runs (160 atoms): 402 to 529 s each on 16 vCPUs (AMD EPYC)."]}